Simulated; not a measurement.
{"formula": "SrSnVO5", "space_group": "C2/c", "property": "magnetic ground state among collinear orders", "method": {"name": "r²SCAN+U (U = 1 eV on V)", "program": "dft", "known_error": "On oxides and halides with a U in our tests, it told rightly whether a magnet has a net moment or is an antiferromagnet in 158 of 184, missed measured ordered moments by 0.3 μB on average, and gave an order to 10 of 11 that really have none. Its competing phases and elements may have used any of our builds. Put on one zero, their energies agreed within 0.13 meV per atom in nine of ten, but about one magnetic run in fifty ended in another state."}, "notes": ["The moments are spins alone, and a site's is that within a sphere whose radius is about 0.4 of its atom's shortest bond.", "The values with spin–orbit coupling rest on a further run, with no atom moved and the spins started along c. All the others leave it out.", "A U can give moments to a compound with one d electron that really has none, as it does the metal SrVO₃, and VO₂, whose ions really pair."], "caution": "Some of these results are doubtful; see the notes after them.", "structure": {"cell": {"a": 6.817, "b": 9.485, "c": 7.347, "beta": 111.8}, "sites": [["Sr", "4e", 0, 0.332, 0.25], ["Sn", "4a", 0, 0, 0], ["V", "4e", 0, 0.6808, 0.25], ["O", "4e", 0, 0.0769, 0.25], ["O", "8f", 0.1003, 0.2029, 0.6107], ["O", "8f", 0.1787, 0.4372, 0.9215]], "relaxed_in": "r²SCAN+U (U = 1 eV on V)", "starting_structure": "a calculated one from the Alexandria database"}, "values": {"magnetic_order": "antiferromagnetic", "kind_of_order_is_decided_in_this_method": true, "net_moment_μB_per_formula_unit": 0.0, "site_moments_μB": {"V": [0.72, -0.72]}, "with_spin_orbit": {"sizes_of_spin_moments_μB": {"V": 0.72}}, "without_it_on_the_same_k_points": {"sizes_of_spin_moments_μB": {"V": 0.72}}, "list_of_orders": [{"order": "the ground state's order (spins opposed in all of the V–V pairs at 4.19 Å, all at 5.03 Å and none at 5.84 Å)", "energy_meV_per_magnetic_atom": -4.4}, {"order": "spins opposed in all of the V–V pairs at 4.19 Å, half at 5.03 Å and half at 5.84 Å", "energy_meV_per_magnetic_atom": -4.1}, {"order": "spins opposed in all of the V–V pairs at 4.19 Å, none at 5.03 Å and all at 5.84 Å", "energy_meV_per_magnetic_atom": -3.2}, {"order": "spins opposed in half of the V–V pairs at 4.19 Å, half at 5.03 Å and none at 5.84 Å", "energy_meV_per_magnetic_atom": -2.3}, {"order": "parallel spins", "energy_meV_per_magnetic_atom": 0}]}, "ground_state": {"method": "r²SCAN+U", "program": "dft", "energy_above_hull_meV_per_atom": 54}, "notes_on_the_results": {"notes": ["By their coarse meshes of k-points, the list's energies can be several meV off.", "In a separate calculation of its elastic constants at 0 K, a strain lowered the structure's energy, so it came out mechanically unstable. These values are for it undistorted.", "Spins are opposed in all of the V–V pairs at 4.19 Å and in all at 5.03 Å. The spins form alternating (001) layers, 3.4 Å apart.", "This is the lowest state found from 11 collinear starts. The list's distances and energies, per V, are from rougher runs with fewer k-points, on the structure relaxed from parallel spins. With the full k-points, and relaxed only where that promised a gain, this state lies 4.4 meV per V below parallel spins. Relaxing this order promised next to no gain, so its structure is the one to which the parallel start relaxed. The list leaves out further states, from −2.1 up.", "The electrons with a U may settle in several states, and this is the lowest that a search found in this cell."]}}